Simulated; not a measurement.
{"formula": "Fe2CoGa", "space_group": "F-43m", "property": "optical response and colour of a metal", "method": {"name": "r²SCAN", "program": "dft", "known_error": "In our tests on 21 metals, its reflectance near 633 nm missed the measured one by 4 percentage points in the median, but by 19 to 28 in copper, TiN and AuAl₂, and in an earlier test by 38 in VN."}, "notes": ["The spectrum is that of independent particles, without local fields or spin–orbit coupling. The free electrons' damping isn't calculated, but taken as 0.1 eV. The transitions between bands are smeared by 0.1 eV, and their lifetimes, which would smooth peaks and dips, are left out.", "A reflectance is a flat surface's at normal incidence, and the colour is that of its mirror reflection in daylight. They and ε are means over polarisations. The film is free-standing and has that mean ε, and the sunlight is AM1.5G. The sphere is far smaller than the wavelength, and a value for a range is a mean over photon energy. The dip is the lowest clear local minimum from 390 to 750 nm, and its place is only rough.", "These are the figures of the magnetic order that is given, and can change much with that order. The plasma energy and colour can be far off if the moments are false.", "The lowest plasmon is taken as the first energy at which ε₁ rises through zero with an ε₂ under 2, or under 5 if that zero is sharp. The strongest peak of energy loss can lie far higher. Over 8 eV ε₁ often grazes zero, so the plasmon can be many eV wide, and another zero could have counted. Its energy hasn't been tested against measurement.", "The remaining notes are on the crystal's structure and ground state.", "r²SCAN puts the magnetic metals Cr, Fe and Co too low in energy beside many of their compounds, so one that has been made can seem unstable, most of all where that element is among its competing phases.", "r²SCAN can give a metal moments that are too large, or that the real one lacks, and can choose the wrong order."], "structure": {"cell": {"a": 5.728}, "sites": [["Fe", "4a", 0, 0, 0], ["Fe", "4c", 0.25, 0.25, 0.25], ["Co", "4b", 0.5, 0.5, 0.5], ["Ga", "4d", 0.75, 0.75, 0.75]], "relaxed_in": "r²SCAN", "starting_structure": "a calculated one from the Materials Project"}, "values": {"unscreened_plasma_energy_of_free_electrons_eV": 6.45, "lowest_plasmon_eV": 16.11, "interband_onset_eV": null, "reflectance_percent": {"450 nm": 55, "550 nm": 61, "633 nm": 59, "650 nm": 59}, "permittivity_at_633_nm": {"ε1": -3.0, "ε2": 23}, "dip_in_reflectance": {"wavelength_nm": 480, "reflectance_percent": 52}, "interband_ε2": {"0.5 eV": 26, "0.75 eV": 10, "1 eV": 3.8, "1.25 eV": 6.2, "1.5 eV": 27, "2 eV": 23, "3 eV": 13, "5 eV": 6.0}, "plasmonic_quality_−ε1/ε2_at_633_nm": 0.13, "colour_CIELAB": {"L*": 82, "a*": -2, "b*": 5, "C*": 5}, "sunlight_absorbed_by_an_opaque_piece_percent": 37, "daylight_through_a_10_nm_film_percent": 21, "absorption_of_a_small_sphere_in_water_um2_per_um3": {"400 to 700 nm": 16, "700 to 1350 nm": 6.2}, "mean_interband_ε2_from_800_to_2500_nm": 12}, "ground_state": {"method": "r²SCAN", "program": "dft", "energy_above_hull_meV_per_atom": 69, "magnetic_order": "ferromagnetic"}, "notes_on_the_results": {"notes": ["The mean ε₁ first rises through zero at 1.26 eV, but with an ε₂ of 8.5 that is too damped to count as a plasmon. The lowest zero that is sharp, or has little loss, is the plasmon at 16.11 eV.", "Up to 8 eV, the mean ε₂ of the transitions between bands has local peaks of 31 at 1.6 eV and 6.4 at 7.1 eV. It is already over 1 at 0.3 eV, the lowest energy that is looked at, so no onset is given. A clear window, in which it stays under 1 just above the plasmon, is looked for only where the plasmon lies under 5 eV.", "Between 0.5 and 5 eV, a small sphere of it in water absorbs with its most prominent peak at 1.22 eV, where its cross-section for each volume is 16 μm² per μm³ and ε is −3.7 + 8.1i. By 5 eV that cross-section has risen further, to 73. The sphere's plasmon needs ε₁ near −3.5 and a small ε₂."]}, "run_times": {"this_property": ["r²SCAN single point with independent-particle optics (4 atoms, 17×17×17 k-mesh, 67 bands, k·p interpolation between the k-points, spin-polarised): 97 s on 4 vCPUs (AMD EPYC)."]}}